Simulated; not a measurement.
{"series": "As on Pb's site in different crystals", "what_changes": "the host, in order of its band gap", "about": "These values are gathered from the members' own records, and the series may have further members that aren't given here. A pair of members is compared in the methods that have both. The methods disagree on it if two put it in opposite orders, each by more than any stated margin, and it's otherwise too close to tell if one is within that margin. Signs are counted likewise. A percentage is null where the mean size is within the margin. Agreement between methods doesn't show that they're right.", "quantities": [{"quantity": "the donor level, at which it stops being positive, in eV below the conduction-band bottom", "methods_and_checks": ["Each member is one guest atom in a supercell at one k-point, corrected for the cell's size, and usually by a larger cell in r²SCAN, which in narrow gaps has four. With VASP its structures were searched for in PBEsol and relaxed in r²SCAN, with rVV10 where that is named. The hybrids HSE06 and DD-RSH-CAM, in our DFT code, start mainly from those and from each other's, and r²SCAN's levels are set against HSE06's band edges, so the three aren't independent. Spin–orbit coupling is left out. Where an element has several sites, members may be on different ones. A value that isn't settled is left out, and the members' own records have further doubts. On 104 measured levels r²SCAN was 14% of the gap off on average, which passed our mark. It missed on 3d metals on a site and in Ge. On 105 measured levels HSE06 was 13% of the gap off on average, which passed our mark. It missed on 3d metals on a site, on interstitials and in Ge. On 98 measured levels DD-RSH-CAM was 16% of the gap off on average, which passed our mark. It missed on 3d metals on a site, on interstitials, in Ge, on single acceptors, on interstitial hydrogen and on 3d metals. The tests of the method as it's run here weren't blind: the calculation, and our rules for which values count, were refined after results on those cases had been seen, though nothing was fitted to them. In earlier blind tests against measurement, all three passed our mark on hydrogen and missed it on single donors, and r²SCAN passed it on 3d metals and missed it on single acceptors. A level in the gap is never negative, so the tally of signs says nothing here."], "members": [{"member": "PbSe (Fm-3m)", "note": "A hydrogen-like model gives it in each method.", "r²SCAN+rVV10": 0.0, "HSE06": 0.0, "DD-RSH-CAM": 0.0}, {"member": "PbS (Fm-3m)", "note": "A hydrogen-like model gives it in each method.", "r²SCAN+rVV10": 0.0, "HSE06": 0.0, "DD-RSH-CAM": 0.0}, {"member": "PbTiO3 (P4mm)", "note": "It rests on a trapped carrier's orbital in r²SCAN.", "r²SCAN": 0.2, "HSE06": 0.34, "DD-RSH-CAM": 1.03}, {"member": "Pb2ZrTiO6 (R3m)", "note": "None is counted, though there may be one, in r²SCAN.", "HSE06": 0.65, "DD-RSH-CAM": 1.14}, {"member": "PbZrO3 (Pbam)", "note": "It is (+1/−3) in HSE06. It rests on a trapped carrier's orbital in r²SCAN. It isn't settled in DD-RSH-CAM. The host is probably unstable at 0 K.", "r²SCAN": 1.05, "HSE06": 0.94}], "agreement": {"margin": 0.05, "all methods": {"on_each_member's_sign": {"agree": 3, "disagree": 0, "too_close_to_tell": 2}, "on_each_pair's_order": {"agree": 6, "disagree": 0, "too_close_to_tell": 1}}, "DD-RSH-CAM against HSE06": {"on_each_member's_sign": {"agree": 2, "disagree": 0, "too_close_to_tell": 2}, "on_each_pair's_order": {"agree": 5, "disagree": 0, "too_close_to_tell": 1}, "mean_difference": 0.295, "mean_absolute_difference_as_percent_of_the_mean_size": 119.2, "mean_absolute_difference_in_changes_between_members_as_percent_of_their_mean_size": 111.8}, "r²SCAN+rVV10 against HSE06": {"on_each_member's_sign": {"agree": 0, "disagree": 0, "too_close_to_tell": 2}, "on_each_pair's_order": {"agree": 0, "disagree": 0, "too_close_to_tell": 1}, "mean_difference": 0.0, "mean_absolute_difference_as_percent_of_the_mean_size": null, "mean_absolute_difference_in_changes_between_members_as_percent_of_their_mean_size": null}, "r²SCAN against HSE06": {"on_each_member's_sign": {"agree": 2, "disagree": 0}, "on_each_pair's_order": {"agree": 1, "disagree": 0}, "mean_difference": -0.015, "mean_absolute_difference_as_percent_of_the_mean_size": 19.5, "mean_absolute_difference_in_changes_between_members_as_percent_of_their_mean_size": 41.7}}}, {"quantity": "the acceptor level, at which it turns negative, in eV above the valence-band top", "methods_and_checks": ["Each member is one guest atom in a supercell at one k-point, corrected for the cell's size, and usually by a larger cell in r²SCAN, which in narrow gaps has four. With VASP its structures were searched for in PBEsol and relaxed in r²SCAN, with rVV10 where that is named. The hybrids HSE06 and DD-RSH-CAM, in our DFT code, start mainly from those and from each other's, and r²SCAN's levels are set against HSE06's band edges, so the three aren't independent. Spin–orbit coupling is left out. Where an element has several sites, members may be on different ones. A value that isn't settled is left out, and the members' own records have further doubts. On 104 measured levels r²SCAN was 14% of the gap off on average, which passed our mark. It missed on 3d metals on a site and in Ge. On 105 measured levels HSE06 was 13% of the gap off on average, which passed our mark. It missed on 3d metals on a site, on interstitials and in Ge. On 98 measured levels DD-RSH-CAM was 16% of the gap off on average, which passed our mark. It missed on 3d metals on a site, on interstitials, in Ge, on single acceptors, on interstitial hydrogen and on 3d metals. The tests of the method as it's run here weren't blind: the calculation, and our rules for which values count, were refined after results on those cases had been seen, though nothing was fitted to them. In earlier blind tests against measurement, all three passed our mark on hydrogen and missed it on single donors, and r²SCAN passed it on 3d metals and missed it on single acceptors. A level in the gap is never negative, so the tally of signs says nothing here."], "members": [{"member": "PbSe (Fm-3m)", "note": "None was found in each method."}, {"member": "PbS (Fm-3m)", "note": "None was found in each method."}, {"member": "PbTiO3 (P4mm)", "note": "None is counted, though there may be one, in r²SCAN and HSE06.", "DD-RSH-CAM": 3.82}, {"member": "Pb2ZrTiO6 (R3m)", "note": "None is counted, though there may be one, in r²SCAN. It isn't settled in HSE06 and DD-RSH-CAM."}, {"member": "PbZrO3 (Pbam)", "note": "It is (0/−3) in r²SCAN. It is (+1/−3) in HSE06. It rests on a trapped carrier's orbital in r²SCAN. It isn't settled in DD-RSH-CAM. The host is probably unstable at 0 K.", "r²SCAN": 3.02, "HSE06": 2.99}]}, {"quantity": "formation energy from the elements at 0 K, with the Fermi level in mid-gap, in eV", "methods_and_checks": ["The guest comes from its element at 0 K, and any atom that it replaces returns to its own, so no compound limits their chemical potentials. The Fermi level is in the middle of HSE06's gap, and each method has its own lowest charge there. The elements have r²SCAN's structures and magnetic orders in each method, but for weak moments and moves worth under 0.05 eV, and any change that r²SCAN found in a larger supercell is added in each. Unless it's noted otherwise, the r²SCAN and rev-vdW-DF2 values are VASP's, shifted by our DFT code's difference from it on single points in r²SCAN. The HSE06 value comes from the same code and supercells as its levels, with no dispersion forces. The rev-vdW-DF2 value comes from single points in VASP on r²SCAN's structures and spins, at each charge within 0.5 eV of the lowest in r²SCAN. HSE06's and rev-vdW-DF2's formation energies haven't been checked against measurements."], "members": [{"member": "PbSe (Fm-3m)", "r²SCAN+rVV10": 1.81, "HSE06": 1.6, "rev-vdW-DF2": 1.53}, {"member": "PbS (Fm-3m)", "r²SCAN+rVV10": 1.67, "HSE06": 1.4, "rev-vdW-DF2": 1.5}, {"member": "PbTiO3 (P4mm)", "r²SCAN": 1.04, "HSE06": 0.62, "rev-vdW-DF2": 0.83}, {"member": "Pb2ZrTiO6 (R3m)", "r²SCAN": 0.57, "HSE06": 0.14, "rev-vdW-DF2": 0.62}, {"member": "PbZrO3 (Pbam)", "note": "The host is probably unstable at 0 K.", "r²SCAN": 0.75, "HSE06": 0.41, "rev-vdW-DF2": 0.78}], "agreement": {"margin": 0.1, "all methods": {"on_each_member's_sign": {"agree": 5, "disagree": 0}, "on_each_pair's_order": {"agree": 8, "disagree": 0, "too_close_to_tell": 2}}, "rev-vdW-DF2 against HSE06": {"on_each_member's_sign": {"agree": 5, "disagree": 0}, "on_each_pair's_order": {"agree": 8, "disagree": 0, "too_close_to_tell": 2}, "mean_difference": 0.218, "mean_absolute_difference_as_percent_of_the_mean_size": 29.5, "mean_absolute_difference_in_changes_between_members_as_percent_of_their_mean_size": 35.0}, "r²SCAN against HSE06": {"on_each_member's_sign": {"agree": 3, "disagree": 0}, "on_each_pair's_order": {"agree": 3, "disagree": 0}, "mean_difference": 0.397, "mean_absolute_difference_as_percent_of_the_mean_size": 101.7, "mean_absolute_difference_in_changes_between_members_as_percent_of_their_mean_size": 18.7}, "r²SCAN+rVV10 against HSE06": {"on_each_member's_sign": {"agree": 2, "disagree": 0}, "on_each_pair's_order": {"agree": 1, "disagree": 0}, "mean_difference": 0.24, "mean_absolute_difference_as_percent_of_the_mean_size": 16.0, "mean_absolute_difference_in_changes_between_members_as_percent_of_their_mean_size": 30.0}}}]}